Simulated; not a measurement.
{"material": "amorphous Ge₃₈In₁₀Se₅₂", "nominal_atomic_percent": {"Ge": 38.0, "In": 10.0, "Se": 52.0}, "how_its_cells_were_made": "A learned potential (a NEP) cooled 6 melts of about 100 atoms (starting temperature 1200 K) at 0.7 K/ps, under 0.3 GPa, and another, PET-MAD, annealed them. VASP, in r²SCAN+rVV10 without spin, then relaxed each glass's atoms and volume at 0 K. The melts were cooled under a load, which was chosen to bring six trial glasses near their measured densities. So fast a quench leaves more disorder than a real glass has, and the composition may really crystallise or unmix.", "cells": 6, "density": {"method": "The volume that VASP's r²SCAN+rVV10 gave after the learned potential's quench.", "known_error": "It was about 4% under the measured density in 32 chalcogenide glasses and films.", "g_per_cm3": 5.04}, "thermal_conductivity": {"method": "Calculated by the harmonic theory of Allen and Feldman, in r²SCAN+rVV10 without spin, by our plane-wave PAW DFT code. That relaxed each cell's atoms again at its volume, to 0.003 eV/Å, and found its force constants by perturbation theory, at 300 eV and Γ. They were interpolated to 4×4×4 wavevectors, with the long-ranged forces of the Born charges. Those forces are left out in cell 6, where the filled and empty levels at that k-point, which may be a defect's, lie within 0.5 eV, and the levels there are smeared by 0.05 eV. A mode's diffusivity sums its couplings to the others by the heat flux, and we gave that sum's delta function a Gaussian's standard deviation of 0.39 to 0.41 meV, which is four spacings of the lower half of the modes. The modes have Bose–Einstein statistics, and the structure is frozen at every temperature. Anharmonicity, the long free paths of sound waves, any electrons' heat and a film's interfaces are left out.", "known_error": "It usually reads low, and it failed its check on changes. For about 35 chalcogenide glasses and films at room temperature, it gave a median of about 0.75 of the measured value, and 0.6 to 1.15 for eight in ten. Most bulk selenides read about 0.7, as did Ge₂Sb₂Te₅, the best-measured film, while one laboratory's films and two Te-rich glasses mostly read high. It followed the changes among bulk Ge–Ga–Se glasses, but among like tellurides it did worse than assuming none. Other temperatures are unchecked, and many such glasses soften or crystallise below 600 K.", "numerical_tests": "In tests on about ten chalcogenide cells, another k-point moved the value at 300 K by up to 4%, and the recommended 500 eV by about 1% at most. Leaving out the Born charges' forces lowered it by 2 to 6%. VASP's force constants, with our own sum, gave 7% more in one cell. Twice the atoms moved GeSe₂'s by −1 ± 3%.", "at_300_k_w_per_m_k": 0.208, "its_standard_error_over_the_cells": 0.004, "by_cell_at_300_k_w_per_m_k": {"1": 0.214, "2": 0.203, "3": 0.21, "4": 0.222, "5": 0.199, "6": 0.202}, "thermal_diffusivity_at_300_k_mm2_per_s": 0.139, "by_temperature_w_per_m_k": {"100 K": 0.184, "150 K": 0.198, "200 K": 0.204, "250 K": 0.207, "300 K": 0.208, "400 K": 0.21, "500 K": 0.211, "600 K": 0.211}}, "minimum_thermal_conductivity": {"method": "Cahill and Pohl's formula, for comparison, with the speeds of sound from Voigt's averages of VASP's r²SCAN+rVV10 elastic constants. For those a learned potential proposed how the ions follow a strain.", "known_error": "It reads high. For about 35 chalcogenides, the value at 300 K was a median 1.3 times the measured one, and 1.1 to 2.1 for eight in ten. Such cells' Young's moduli average about 14% under the measured ones, so the speeds are probably a little low.", "longitudinal_and_transverse_speeds_km_per_s": [2.89, 1.6], "at_300_k_w_per_m_k": 0.37, "at_high_temperature_w_per_m_k": 0.38}, "thermodynamics": {"method": "Our harmonic sums over the same r²SCAN+rVV10 modes of our DFT code, at constant volume.", "known_error": "They weren't checked against measurements. They leave out anharmonicity, expansion, the glass transition and the configurational entropy.", "heat_capacity_j_per_g_k": {"100 K": 0.223, "150 K": 0.264, "200 K": 0.282, "250 K": 0.292, "300 K": 0.298, "400 K": 0.303, "500 K": 0.306, "600 K": 0.308}, "vibrational_entropy_at_300_k_j_per_k_and_mole_of_atoms": 41.0, "zero_point_energy_mev_per_atom": 25.3}, "vibrations": {"method": "Our sums over the same harmonic r²SCAN+rVV10 modes and Allen–Feldman diffusivities of our DFT code, with the cells pooled. A participation ratio is 1 where all atoms share a mode's energy equally.", "known_error": "They weren't checked against measurements. In four cells of various glasses, VASP's wavenumbers agreed within about 5 cm⁻¹ (root mean square). So small a cell describes the lowest band poorly, and overstates a localised mode's participation ratio.", "columns": ["per cent of the modes", "their mean diffusivity in mm²/s", "per cent of the conductivity at 300 K", "their mean participation ratio at Γ", "per cent of the infrared intensity at Γ, by the Born charges of cells 1, 2, 3, 4 and 5"], "by_wavenumber_per_cm": {"0 to 20": [1.1, 0.738, 6.3, 0.21, 0.2], "20 to 40": [6.7, 0.349, 17.6, 0.41, 1.9], "40 to 60": [10.9, 0.255, 20.8, 0.47, 3.6], "60 to 80": [11.5, 0.198, 17.0, 0.49, 5.4], "80 to 100": [10.6, 0.153, 12.0, 0.46, 6.0], "100 to 120": [8.4, 0.118, 7.3, 0.38, 6.2], "120 to 140": [5.9, 0.087, 3.8, 0.31, 6.4], "140 to 160": [6.3, 0.071, 3.3, 0.25, 12.2], "160 to 180": [6.8, 0.066, 3.2, 0.25, 12.8], "180 to 200": [7.6, 0.063, 3.4, 0.26, 13.5], "200 to 220": [6.5, 0.053, 2.4, 0.22, 10.3], "220 to 240": [6.0, 0.039, 1.6, 0.16, 8.8], "240 to 260": [4.8, 0.024, 0.8, 0.12, 5.7], "260 to 280": [4.0, 0.017, 0.5, 0.08, 4.2], "280 to 300": [2.4, 0.009, 0.1, 0.06, 2.4], "300 to 320": [0.4, 0.004, 0.0, 0.03, 0.5]}}, "dielectric_response": {"method": "Perturbation theory in r²SCAN+rVV10 by our DFT code, on one shifted k-point, with the ions' part from the harmonic modes at Γ. One soft mode can dominate that part in a cell, so these are medians over cells 1, 2, 3, 4 and 5.", "known_error": "These weren't checked against measurements, and defect levels in a quenched cell's gap can inflate them. In 99 chalcogenide cells the electronic constant was a median 6% above that of a method in VASP, and the static one 9%. In cells 1, 2, 3, 4 and 5, the program warned that the k-points may be too few for this response.", "electronic_dielectric_constant": 12.0, "static_dielectric_constant": 25.2, "mean_born_charges_e": {"Ge": 2.17, "In": 3.02, "Se": -2.16}}, "run_times": ["r²SCAN+rVV10 relaxation, perturbation theory with a field and Allen–Feldman sums in our DFT code, 5 runs (100 atoms): 833 to 1,169 s each on 16 vCPUs (AMD EPYC).", "r²SCAN+rVV10 relaxation, perturbation theory and Allen–Feldman sums in our DFT code (100 atoms): 982 s on 16 vCPUs (AMD EPYC)."]}